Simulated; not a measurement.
{"formula": "Ba6Ge5N2", "space_group": "Pmmn", "property": "surface energy and work function", "of": {"face": "(0 0 1)", "termination": "2 Ba, with BaGe2 at 0.40 Å beneath it as cut"}, "method": {"name": "r²SCAN on a slab", "program": "dft", "known_error": "In our r²SCAN tests, work functions were 0.2 eV too low on average and up to 0.7 (37 faces of 16 crystals), and five elements' mean surface energies within 21% of measurement; compounds' are untested."}, "notes": ["The surface stress is rough: in our test on one face of a metal, it went from 0.8 to 1.9 N/m with the mesh and the thickness.", "The slab is bare and stoichiometric. A learned potential (PET-OMat) chose its cut and starting positions, from which r²SCAN relaxed it. A reconstruction may have been missed, and no other thickness was tried."], "structure": {"origin_choice": 2, "cell": {"a": 4.184, "b": 18.941, "c": 9.666}, "sites": [["Ba", "2a", 0.25, 0.25, 0.2453], ["Ba", "2b", 0.25, 0.75, 0.1556], ["Ba", "4e", 0.25, 0.0669, 0.8872], ["Ba", "4e", 0.25, 0.6105, 0.4645], ["Ge", "2a", 0.25, 0.25, 0.5907], ["Ge", "4e", 0.25, 0.0575, 0.2597], ["Ge", "4e", 0.25, 0.6175, 0.8464], ["N", "4e", 0.25, 0.17, 0.7082]], "relaxed_in": "r²SCAN", "starting_structure": "a calculated one from the Materials Project", "slab": {"atoms": 52, "thickness_A": 19.3, "surface_cell": {"a": 4.18, "b": 18.94, "gamma": 90.0}}}, "values": {"surface_energy_J_per_m2": 0.6, "work_function_eV": 2.73, "tensile_surface_stress_averaged_over_directions_N_per_m": 0.6, "outer_atoms_move_out_from_slab_middle_A": {"Ba": 0.03}}, "ground_state": {"method": "r²SCAN", "program": "dft", "energy_above_hull_meV_per_atom": 0, "magnetic_order": "none"}, "notes_on_the_results": {"notes": ["The cut breaks 15.1 Ba–Ge (3.45 to 3.60 Å) bonds per nm², besides 5.0 Ba–Ge (3.90 Å) contacts, for the two new faces together.", "Another cut of this face gives 0.61 J/m²."]}, "run_times": {"this_property": ["The learned potential PET-OMat, first guess at the structure, which DFT may not use (26 atoms): 10 s on 4 vCPUs (AMD EPYC).", "The learned potential PET-OMat, screening and relaxations of candidate slabs, 3 runs (at most 112 atoms): from 43 s (1 face) to 6.0 min (13 faces) on 16 vCPUs, summing to 9.0 min.", "r²SCAN relaxation in a fixed cell, 6 runs (cell with vacuum): from 43 s (26 atoms, 36 k-points, 6 steps) to 3.3 min (52 atoms, 18 k-points, 7 steps) on 16 vCPUs (AMD EPYC), summing to 11 min.", "r²SCAN single point, 9 runs: from 34 s (26 atoms, 78 k-points, cell with vacuum) to 2.5 min (52 atoms, 39 k-points, cell with vacuum) on 16 vCPUs (AMD EPYC), summing to 11 min.", "Together these used 8.3 vCPU-hours.", "These runs were for 6 cuts of its faces together."]}}